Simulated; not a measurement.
{"formula": "ZnTi3N2", "space_group": "P6_3/mmc", "property": "relaxed structure and formation energy", "method": {"name": "r²SCAN", "program": "dft", "known_error": "On compounds other than oxides and halides in our tests, it missed measured formation enthalpies by 0.06 eV per atom and volumes by 1.6% on average. Its competing phases and elements may have used any of our builds. Put on one zero, their energies agreed within 0.13 meV per atom in nine of ten, but about one magnetic run in fifty ended in another state."}, "notes": ["A learned potential took the relaxation's first steps, and DFT finished it. No distortion of lower symmetry was looked for, except any that an order of spins or orbitals brings, so the crystal may be unstable against one.", "The hull is built from a list of measured and predicted phases of these elements, in the same method. Most of those were relaxed by a learned potential and then loosely by DFT, which in a few left the potential's cell as it was.", "In our tests the cohesive energies of 22 transition metals missed by 0.4 eV per atom on average, and a compound carries its elements' errors in proportion.", "The states at the Fermi level are averaged over about 0.1 eV.", "A label such as Ti1 counts that element's sites, in the structure's order.", "The formation energy is relative to hcp Zn, ω-Ti (lower in r²SCAN than its usual form) and N₂ molecules.", "Our list of phases has no other structure of this formula, so none was compared."], "values": {"formation_energy_eV_per_atom": -1.404, "energy_above_hull_meV_per_atom": 43, "cohesive_energy_eV_per_atom": 5.59, "band_gap_eV": 0.0, "states_at_fermi_level_per_eV_per_atom": 0.38, "unenhanced_sommerfeld_coefficient_mJ_per_K2_per_mol_of_atoms": 0.9, "density_g_per_cm3": 5.53, "volume_Å3_per_atom": 11.86, "magnetic_order": "none", "dimensions_of_bonding": 3, "is_polar": false, "nearest_neighbours_Å": {"Ti–N": 2.03, "Zn–Ti": 2.8}, "neighbours": {"Zn": "6 Ti at 2.80 Å and 6 Zn at 3.02 Å [anticuboctahedron]", "Ti1": "6 N at 2.15 Å and 12 Ti (6 at 2.89 and 6 at 3.02 Å) [TiN₆ octahedron]", "Ti2": "3 N at 2.03 Å, 3 Zn at 2.80 Å and 9 Ti (3 at 2.89 and 6 at 3.02 Å)", "N": "6 Ti (3 at 2.03 and 3 at 2.15 Å) [NTi₆ octahedron, angles 87 to 96°]"}, "lowest_mixture_of_other_formulas": [{"formula": "Ti6N5", "space_group": "C2/m", "share_of_atoms": 0.611, "formation_energy_eV_per_atom": -1.854, "structure_is_from": "Alexandria"}, {"formula": "Ti3Zn3N", "space_group": "Fd-3m", "share_of_atoms": 0.389, "formation_energy_eV_per_atom": -0.807, "structure_is_from": "the Materials Project"}], "energy_above_that_mixture_meV_per_atom": 43}, "structure": {"cell": {"a": 3.024, "c": 17.977}, "sites": [["Zn", "2b", 0, 0, 0.25], ["Ti", "2a", 0, 0, 0], ["Ti", "4f", "1/3", "2/3", 0.1281], ["N", "4f", "1/3", "2/3", 0.5699]], "relaxed_in": "r²SCAN", "before_relaxation": {"source": "a calculated one, made by putting other elements into a structure from the Materials Project or the Crystallography Open Database and relaxing it with the learned potential PET-OMat", "space_group": "P6_3/mmc", "cell": {"a": 3.024, "c": 18.275}, "sites": [["Zn", "2b", 0, 0, 0.25], ["Ti", "2a", 0, 0, 0], ["Ti", "4f", "1/3", "2/3", 0.1278], ["N", "4f", "1/3", "2/3", 0.5687]]}}, "notes_on_the_results": {"notes": ["Through its 6 N, Ti1 shares edges with 12 Ti, and corners with 6 Ti (Ti–N–Ti 175°). Through its 3 N, Ti2 shares edges with 3 Ti, and corners with 9 Ti (Ti–N–Ti 96 to 175°). That count leaves out Zn.", "No lower state came from starting with parallel spins. The first, coarse run had moments, which died in the relaxation."]}, "run_times": {"relaxation_and_ground_state": ["r²SCAN single point, 5 runs (12 atoms): from 5 s (288 k-points, light settings) to 22 s (128 k-points, spin-polarised) on 4 vCPUs, summing to 63 s.", "r²SCAN relaxation (12 atoms, 432 k-points, spin-polarised, 7 steps): 10 s on 16 vCPUs (AMD EPYC).", "r²SCAN relaxation, 2 runs (12 atoms): 28 s (432 k-points, spin-polarised, 8 steps) and 75 s (768 k-points, 4 steps) on 4 vCPUs (AMD EPYC).", "r²SCAN single point with band energies (12 atoms, 507 k-points, bands at 162 k-points): 14 s on 4 vCPUs (AMD EPYC).", "Together these used 15 vCPU-minutes."]}}